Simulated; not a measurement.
{"formula": "C12H16O2", "space_group": "P2_1/c", "property": "band gap", "method": {"name": "HSE06, without phonons or spin–orbit coupling, but for the values that name the coupling", "program": "dft", "known_error": "In our tests on crystals of molecules or rare-gas atoms, HSE06's gap was 2 to 4.6 eV narrower than our G₀W₀'s and 3.8 narrower than one measured band gap, though 0.3 above one edge of absorption."}, "notes": ["HSE06's band edges were sought on its k-mesh, at points where the ground state's bands lie at or near their edges, and where its own levels pointed to a narrower gap. So a place that symmetry doesn't fix is usually taken from those bands, and is only rough.", "Coordinates of k are in the reciprocal axes of the conventional cell."], "values": {"band_gap_eV": 5.06, "gap_type": "indirect", "valence_top_at": "zone-boundary point k = (0.5, 0, 0)", "conduction_bottom_at": "near k = (0.5, 0.3, 0)", "least_direct_gap_eV": 5.1, "least_direct_gap_at": "near k = (0.5, 0.2, 0)", "band_gap_with_spin_orbit_eV": 5.06}, "structure": {"cell": {"a": 8.194, "b": 5.385, "c": 12.845, "beta": 125.21}, "sites": [["C", "4e", 0.0122, 0.2425, 0.3534], ["C", "4e", 0.0421, 0.528, 0.0976], ["C", "4e", 0.1253, 0.6183, 0.0206], ["C", "4e", 0.2288, 0.1864, 0.9233], ["C", "4e", 0.3384, 0.5413, 0.0747], ["C", "4e", 0.3544, 0.2385, 0.5637], ["H", "4e", 0.1076, 0.6815, 0.5044], ["H", "4e", 0.1485, 0.0886, 0.6787], ["H", "4e", 0.2376, -0.0108, 0.9075], ["H", "4e", 0.2823, 0.2109, 0.3747], ["H", "4e", 0.3035, 0.1614, 0.1145], ["H", "4e", 0.3872, 0.635, 0.0213], ["H", "4e", 0.4371, 0.6028, 0.1739], ["H", "4e", 0.5106, 0.2094, 0.1094], ["O", "4e", 0.1195, 0.6389, 0.7384]], "relaxed_in": "r²SCAN+rVV10", "starting_structure": "a measured one from the Crystallography Open Database"}, "ground_state": {"method": "r²SCAN+rVV10", "program": "dft", "energy_above_hull_meV_per_atom": 150, "band_gap_eV": 3.75, "magnetic_order": "none"}, "notes_on_the_results": {"notes": ["Spin–orbit coupling doesn't change the gap in r²SCAN on this structure, and so is taken not to change HSE06's.", "The remaining notes are on the crystal's structure and ground state.", "Its volume ends 7% smaller than in the measured structure from which it began. The calculation leaves out thermal and zero-point expansion."]}, "run_times": {"this_property": ["HSE06 single point with band energies (60 atoms, 18 k-points, bands at 8 k-points): 13 s on 16 vCPUs (AMD EPYC).", "r²SCAN single point, 2 runs (60 atoms): 6 s (90 k-points) and 9 s (24 k-points) on 16 vCPUs.", "r²SCAN single point with band energies, 2 runs (60 atoms, 24 k-points): 13 s (bands at 73 k-points) and 13 s (bands at 53 k-points) on 16 vCPUs.", "r²SCAN+SOC single point with band energies (60 atoms, 24 k-points, with a search for the band edges over many further k-points): 17 s on 16 vCPUs (Intel Xeon).", "Together these used 19 vCPU-minutes.", "Of these, the runs added for a study of the band edges with spin–orbit coupling (methods run: r²SCAN, r²SCAN+SOC) used 15 vCPU-minutes.", "A calculation may also rest on runs that weren't added for it."]}}